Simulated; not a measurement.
{"material": "amorphous Al₀.₉Y₀.₁O₁.₅ on monolayer MoS₂", "family": "amorphous insulators on monolayer channels", "design": {"channel": "MoS2", "host": "Al", "guest": "Y", "share": 0.1, "nitrogen": 0}, "what": "one periodic stack of amorphous Al₀.₉Y₀.₁O₁.₅ and monolayer MoS₂, with two interfaces", "formula": "Al47Mo12Y5H8O82S24", "method": "A stack is periodic, with one perfect trigonal prismatic sheet of 12 formula units between the two faces of a film of the insulator. The film was melted and quenched alone by the learned potential PET-MAD, with every mass set to 25 u, and four hydrogens on each face, which extra anions balance (two H₂O in an oxide). Restraints kept it within 21 Å, the anions apart, and each hydrogen on an anion near its face. That potential, with D3's dispersion, laid the sheet on the film and set the stack's height. Then r²SCAN+rVV10 relaxed its atoms for up to about eight steps at Γ, and r²SCAN at one other k-point lined up the sheet and the film's middle by the potentials at their atoms. The insulator's edges are medians over 6 cells of the glass alone, which PET-MAD quenched and r²SCAN relaxed. They are from PBE0 with 1/ε∞ of exact exchange, in one snapshot of PET-MAD's zero-point and 300 K vibrations. The sheet is cut from the 2H crystal, as r²SCAN+rVV10 relaxes that. Its edges are the free sheet's in HSE06, each moved as spin–orbit coupling moves r²SCAN's. The code is our DFT code, but for the crystal, the spin–orbit shifts and the glass's ε∞, which are VASP's.", "check_against_measurements": {"summary": "This method failed its check, against 20 barriers for holes by photoemission on MoS₂ and WS₂ of one or more layers. A change of insulator was 1.31 eV off (root mean square), where 0.5 was allowed and predicting no change gives 1.28. The values were 1.0 eV off, and the worst, one each of TiO₂ and ZnO, 2.5 eV. Three changes of channel on silica were 0.95 eV off, against 0.57. Six conduction edges by internal photoemission were from 0.4 eV too low to 1.4 eV too high. These figures are from before hydrogen was tethered to the anions in the melt. The channel's gap, which the barrier for electrons subtracts, is unchecked, as are the density, the permittivity and the bonds.", "properties": {}}, "caveats": ["The barriers rest on the dipoles of the film's faces, which the potential and the assumed amount of hydrogen set, and the standard errors leave that out. The potential feels no long-range field, and nothing keeps a film unpolarised. So a stack's barriers are for the film's middle, between faces whose own can differ by 2 eV. An insulator that is grown on a sheet may meet it quite differently, and its screening of the sheet's gap isn't included.", "A stack has a gap if r²SCAN gives it over 0.3 eV at its one k-point. The others are averaged in, and the mean is unsound if they are the majority.", "By our own rule, a cell is partly crystallised if its cations' strongest Bragg peak is over half a perfect crystal's. Glassy ones have 0.15 to 0.4 of it, and some lie between.", "The hybrid's gaps of these glasses can miss those of real films by about 2 eV either way. Silica's is 9.9 eV against a measured 8.9 (Afanas'ev and Stesmans, 2000).", "The quick quench leaves defects in some films, such as molecules of water, or silicon with under four anions."], "against_photoemission": "This very pair wasn't compared. In the check's Al₂O₃ on monolayer MoS₂, the insulator's conduction edge over the channel's valence edge is 0.31 eV above one group's measured value, and the barrier for holes is 0.61 eV below one group's measured value. In the check's Al₂O₃ on multilayer MoS₂, the barrier for holes is within 0.1 eV of the median of 2 series of measurements (whose values span 0.0 eV). This design may miss by another amount.", "this_stack": {"electron_barrier_ev": 1.545, "hole_barrier_ev": 3.415, "r2scan_gap_at_one_k_point_ev": 2.145}, "mean_of_all_stacks": {"electron_barrier_ev": 2.237, "hole_barrier_ev": 2.722, "percent_with_a_gap": 100.0}, "partly_crystallised": false, "strongest_bragg_peak_of_the_cations": 0.171, "closest_pair_across_without_hydrogen": {"atoms": "S–O", "angstrom": 3.14}, "hydrogens_on_no_anion": 0, "oxygens_with_two_or_more_hydrogens": 0, "quench_ps": 13.8, "structure_from_learned_potential": {"lattice_angstrom": [[11.0, 0.0, 0.0], [-5.5, 9.526, 0.0], [0.0, 0.0, 26.143]], "sites_fractional": [["Mo", 0.1668, 0.6658, 0.0625], ["S", 0.832, 0.3317, 0.0033], ["S", 0.8327, 0.3322, 0.1218], ["Mo", 0.3337, 0.9995, 0.0624], ["S", 0.9999, 0.6649, 0.0029], ["S", 0.9996, 0.6659, 0.1217], ["Mo", 0.1673, 0.1659, 0.0624], ["S", 0.834, 0.8326, 0.0024], ["S", 0.8333, 0.8325, 0.1211], ["Mo", 0.3344, 0.4989, 0.0626], ["S", 0.0013, 0.1666, 0.0026], ["S", 0.0002, 0.1657, 0.1216], ["Mo", 0.5004, 0.8321, 0.0623], ["S", 0.1679, 0.4994, 0.0033], ["S", 0.1656, 0.498, 0.1214], ["Mo", 0.4998, 0.332, 0.0624], ["S", 0.1677, 0.9998, 0.0029], ["S", 0.1668, 0.9993, 0.1217], ["Mo", 0.667, 0.6656, 0.0618], ["S", 0.3337, 0.3323, 0.003], ["S", 0.3334, 0.3321, 0.1221], ["Mo", 0.8339, 0.9992, 0.0619], ["S", 0.4999, 0.6655, 0.0027], ["S", 0.5019, 0.6666, 0.1216], ["Mo", 0.6659, 0.1656, 0.0625], ["S", 0.3334, 0.8324, 0.003], ["S", 0.334, 0.8331, 0.1218], ["Mo", 0.8323, 0.4985, 0.0625], ["S", 0.5, 0.1658, 0.003], ["S", 0.4998, 0.1658, 0.1219], ["Mo", 0.0002, 0.8325, 0.0621], ["S", 0.6662, 0.4982, 0.0029], ["S", 0.6661, 0.4997, 0.1216], ["Mo", 0.9993, 0.3317, 0.0621], ["S", 0.6668, 0.9997, 0.0027], ["S", 0.6672, 0.9993, 0.1216], ["O", 0.169, 0.1178, 0.5541], ["Al", 0.9864, 0.0406, 0.7088], ["O", 0.8245, 0.5506, 0.5259], ["O", 0.7637, 0.7372, 0.4546], ["Al", 0.5989, 0.547, 0.7529], ["Al", 0.5841, 0.8475, 0.5547], ["O", 0.1064, 0.9743, 0.7221], ["O", 0.3465, 0.6318, 0.223], ["O", 0.0877, 0.0656, 0.2818], ["O", 0.279, 0.4336, 0.5179], ["O", 0.0825, 0.2327, 0.3629], ["O", 0.0515, 0.7164, 0.5636], ["Al", 0.1836, 0.1451, 0.6206], ["O", 0.0077, 0.2218, 0.4755], ["O", 0.8065, 0.6617, 0.7563], ["O", 0.3992, 0.1546, 0.8227], ["O", 0.3241, 0.1209, 0.6406], ["O", 0.809, 0.4235, 0.7214], ["Al", 0.0972, 0.9185, 0.5584], ["Al", 0.8783, 0.6013, 0.5983], ["O", 0.4827, 0.9341, 0.3309], ["O", 0.5708, 0.4824, 0.5038], ["O", 0.5745, 0.1995, 0.6833], ["Al", 0.4768, 0.6452, 0.3815], ["Al", 0.7908, 0.8112, 0.7473], ["Al", 0.1985, 0.2207, 0.3165], ["Al", 0.1559, 0.4799, 0.5434], ["Al", 0.9031, 0.9581, 0.2909], ["O", 0.0186, 0.4079, 0.9024], ["Al", 0.0745, 0.2306, 0.7966], ["O", 0.1463, 0.4179, 0.807], ["Al", 0.2643, 0.3347, 0.7139], ["O", 0.1876, 0.7511, 0.3408], ["Al", 0.1581, 0.2445, 0.5142], ["Al", 0.5892, 0.5393, 0.6286], ["O", 0.6576, 0.1855, 0.7873], ["O", 0.2951, 0.1572, 0.3531], ["O", 0.7115, 0.8885, 0.6026], ["Al", 0.7493, 0.0596, 0.7905], ["O", 0.819, 0.0493, 0.3109], ["O", 0.7087, 0.2023, 0.3155], ["O", 0.7918, 0.4188, 0.6111], ["Al", 0.8658, 0.4963, 0.398], ["Al", 0.4251, 0.0485, 0.5156], ["Y", 0.1527, 0.9317, 0.3237], ["O", 0.2827, 0.3708, 0.2829], ["O", 0.5673, 0.4675, 0.6917], ["Al", 0.2499, 0.8096, 0.7734], ["O", 0.2697, 0.9387, 0.5501], ["Y", 0.4304, 0.294, 0.4176], ["O", 0.4669, 0.1926, 0.4802], ["Al", 0.2975, 0.5502, 0.7755], ["Al", 0.9089, 0.307, 0.472], ["Al", 0.8577, 0.8586, 0.6136], ["O", 0.2196, 0.206, 0.4552], ["O", 0.6934, 0.4501, 0.4186], ["O", 0.6364, 0.9928, 0.7303], ["Al", 0.7388, 0.5721, 0.4701], ["O", 0.051, 0.7513, 0.263], ["O", 0.4832, 0.6181, 0.6291], ["O", 0.8756, 0.9887, 0.7674], ["Al", 0.8125, 0.829, 0.3926], ["O", 0.1003, 0.4902, 0.2858], ["O", 0.6507, 0.9367, 0.8359], ["O", 0.8351, 0.217, 0.656], ["O", 0.3284, 0.7146, 0.7853], ["O", 0.0085, 0.1019, 0.6418], ["O", 0.0997, 0.7263, 0.735], ["Al", 0.4488, 0.5325, 0.4904], ["O", 0.478, 0.9428, 0.4836], ["O", 0.2559, 0.8469, 0.6431], ["Al", 0.9555, 0.2147, 0.6188], ["O", 0.5203, 0.3683, 0.6057], ["O", 0.3741, 0.6306, 0.3276], ["O", 0.3606, 0.9817, 0.7463], ["Y", 0.937, 0.3043, 0.3314], ["O", 0.2767, 0.506, 0.7078], ["Al", 0.3801, 0.758, 0.4765], ["Al", 0.0063, 0.6144, 0.5034], ["O", 0.056, 0.9161, 0.6239], ["Al", 0.5438, 0.0836, 0.7371], ["O", 0.3838, 0.7267, 0.4129], ["O", 0.2049, 0.1856, 0.8089], ["O", 0.933, 0.8628, 0.3438], ["O", 0.2094, 0.5709, 0.6034], ["Al", 0.2435, 0.0531, 0.7746], ["O", 0.1807, 0.8931, 0.8159], ["Al", 0.0609, 0.1569, 0.4225], ["O", 0.6473, 0.77, 0.369], ["Al", 0.7585, 0.3172, 0.6657], ["O", 0.8404, 0.8405, 0.2405], ["O", 0.5211, 0.1166, 0.5734], ["O", 0.4453, 0.8477, 0.5909], ["O", 0.0663, 0.3, 0.5694], ["O", 0.7108, 0.0592, 0.4046], ["O", 0.4861, 0.7023, 0.5105], ["O", 0.9575, 0.6379, 0.4422], ["O", 0.9239, 0.885, 0.5429], ["O", 0.5978, 0.4122, 0.7933], ["O", 0.757, 0.6668, 0.6073], ["O", 0.3571, 0.241, 0.7298], ["Al", 0.4677, 0.2802, 0.6687], ["O", 0.9004, 0.5098, 0.3333], ["Al", 0.6633, 0.0488, 0.4662], ["Al", 0.9852, 0.3901, 0.8382], ["O", 0.8326, 0.8738, 0.6828], ["O", 0.9098, 0.2071, 0.8165], ["Al", 0.7349, 0.3698, 0.7853], ["O", 0.9172, 0.3695, 0.4104], ["O", 0.2266, 0.6799, 0.5144], ["O", 0.9295, 0.9802, 0.4324], ["O", 0.7145, 0.9486, 0.5058], ["O", 0.608, 0.7125, 0.7412], ["Y", 0.6341, 0.3327, 0.5424], ["O", 0.0045, 0.4547, 0.5114], ["Al", 0.6615, 0.0278, 0.3402], ["Al", 0.8374, 0.8972, 0.4893], ["O", 0.2655, 0.329, 0.6446], ["O", 0.4047, 0.4657, 0.7797], ["Al", 0.055, 0.6189, 0.3012], ["Al", 0.9189, 0.6073, 0.7257], ["Al", 0.3537, 0.7735, 0.3491], ["Y", 0.5895, 0.8294, 0.6744], ["O", 0.9537, 0.6665, 0.661], ["Al", 0.3798, 0.0095, 0.6132], ["Al", 0.2768, 0.5218, 0.2752], ["O", 0.8934, 0.468, 0.8156], ["O", 0.4373, 0.5052, 0.4229], ["Al", 0.1066, 0.8366, 0.6771], ["Al", 0.247, 0.7494, 0.5835], ["O", 0.086, 0.222, 0.7291], ["Al", 0.3039, 0.512, 0.641], ["O", 0.7387, 0.214, 0.4963], ["Al", 0.405, 0.3076, 0.7986], ["H", 0.7429, 0.7919, 0.2315], ["H", 0.9688, 0.7447, 0.2465], ["H", 0.6476, 0.2403, 0.3176], ["H", 0.2829, 0.6281, 0.1973], ["H", 0.0837, 0.8355, 0.8252], ["H", 0.985, 0.4598, 0.9212], ["H", 0.6762, 0.958, 0.8712], ["H", 0.4826, 0.1462, 0.8237]]}, "structure_after_r2scan": {"lattice_angstrom": [[11.0, 0.0, 0.0], [-5.5, 9.526, 0.0], [0.0, 0.0, 26.143]], "sites_fractional": [["Mo", 0.1676, 0.627, 0.0554], ["S", 0.8329, 0.2926, 0.9959], ["S", 0.8341, 0.2939, 0.1152], ["Mo", 0.3338, 0.9606, 0.0553], ["S", 0.0009, 0.6278, 0.996], ["S", 0.0007, 0.6273, 0.1151], ["Mo", 0.1674, 0.1275, 0.0554], ["S", 0.8344, 0.7943, 0.9954], ["S", 0.8338, 0.7939, 0.1149], ["Mo", 0.3345, 0.4609, 0.0556], ["S", 0.0009, 0.1276, 0.9954], ["S", 0.0006, 0.1271, 0.1151], ["Mo", 0.5007, 0.7936, 0.0554], ["S", 0.1683, 0.4606, 0.9958], ["S", 0.1671, 0.4599, 0.1151], ["Mo", 0.5006, 0.2938, 0.0554], ["S", 0.1674, 0.961, 0.9956], ["S", 0.1672, 0.9609, 0.1152], ["Mo", 0.6675, 0.6274, 0.055], ["S", 0.3342, 0.2943, 0.9957], ["S", 0.3341, 0.2938, 0.1152], ["Mo", 0.8342, 0.9607, 0.0552], ["S", 0.5004, 0.6271, 0.9955], ["S", 0.5019, 0.6277, 0.1152], ["Mo", 0.6669, 0.1269, 0.0556], ["S", 0.334, 0.7937, 0.9956], ["S", 0.3342, 0.7943, 0.115], ["Mo", 0.8339, 0.4603, 0.0554], ["S", 0.5007, 0.1272, 0.9956], ["S", 0.5002, 0.127, 0.1152], ["Mo", 0.0007, 0.7944, 0.0554], ["S", 0.6672, 0.4601, 0.9955], ["S", 0.6675, 0.4609, 0.115], ["Mo", 0.0007, 0.2939, 0.0553], ["S", 0.6672, 0.9606, 0.9957], ["S", 0.6675, 0.9601, 0.1152], ["O", 0.1707, 0.1297, 0.5562], ["Al", 0.994, 0.0534, 0.7098], ["O", 0.8237, 0.5596, 0.5282], ["O", 0.7646, 0.7464, 0.4562], ["Al", 0.6031, 0.5603, 0.7545], ["Al", 0.5846, 0.8547, 0.5562], ["O", 0.1061, 0.981, 0.7252], ["O", 0.3453, 0.6327, 0.2216], ["O", 0.0866, 0.0757, 0.2832], ["O", 0.2792, 0.4428, 0.5187], ["O", 0.0821, 0.243, 0.3646], ["O", 0.0525, 0.7139, 0.5685], ["Al", 0.1959, 0.1808, 0.6205], ["O", 0.0072, 0.2295, 0.4773], ["O", 0.8065, 0.6696, 0.7574], ["O", 0.3977, 0.1671, 0.8266], ["O", 0.317, 0.133, 0.6427], ["O", 0.7888, 0.4207, 0.7182], ["Al", 0.0977, 0.9317, 0.5629], ["Al", 0.8829, 0.6041, 0.604], ["O", 0.4837, 0.946, 0.3319], ["O", 0.5704, 0.4916, 0.5052], ["O", 0.562, 0.1937, 0.683], ["Al", 0.4753, 0.6529, 0.3819], ["Al", 0.7961, 0.8231, 0.7489], ["Al", 0.1975, 0.2301, 0.3183], ["Al", 0.1586, 0.4914, 0.5456], ["Al", 0.9018, 0.9686, 0.2926], ["O", 0.0041, 0.4459, 0.8957], ["Al", 0.072, 0.24, 0.7973], ["O", 0.1474, 0.4293, 0.8076], ["Al", 0.2734, 0.3559, 0.7187], ["O", 0.1886, 0.7629, 0.3416], ["Al", 0.1585, 0.2542, 0.5148], ["Al", 0.5887, 0.5468, 0.6314], ["O", 0.6517, 0.1944, 0.7894], ["O", 0.2934, 0.1654, 0.3547], ["O", 0.7156, 0.8939, 0.6028], ["Al", 0.7507, 0.0698, 0.7915], ["O", 0.8192, 0.0611, 0.3129], ["O", 0.71, 0.2164, 0.319], ["O", 0.7926, 0.419, 0.6107], ["Al", 0.8673, 0.5057, 0.4005], ["Al", 0.4226, 0.0551, 0.5193], ["Y", 0.1518, 0.942, 0.3242], ["O", 0.2814, 0.3801, 0.2847], ["O", 0.5602, 0.4747, 0.6946], ["Al", 0.2465, 0.8197, 0.7805], ["O", 0.2666, 0.9452, 0.5541], ["Y", 0.4314, 0.3006, 0.4195], ["O", 0.4634, 0.1978, 0.4828], ["Al", 0.3007, 0.5667, 0.7788], ["Al", 0.909, 0.3155, 0.4743], ["Al", 0.8572, 0.8591, 0.6154], ["O", 0.2193, 0.2143, 0.4562], ["O", 0.6947, 0.458, 0.4216], ["O", 0.6351, 0.0017, 0.7332], ["Al", 0.7406, 0.582, 0.4724], ["O", 0.0478, 0.7604, 0.2643], ["O", 0.4884, 0.632, 0.6322], ["O", 0.8803, 0.0032, 0.7691], ["Al", 0.8114, 0.8374, 0.394], ["O", 0.1005, 0.5012, 0.2867], ["O", 0.6585, 0.9483, 0.8381], ["O", 0.8246, 0.2098, 0.6554], ["O", 0.324, 0.725, 0.7954], ["O", 0.0201, 0.1174, 0.6436], ["O", 0.1023, 0.7348, 0.74], ["Al", 0.4488, 0.5413, 0.4909], ["O", 0.477, 0.9508, 0.4867], ["O", 0.2583, 0.859, 0.6469], ["Al", 0.9517, 0.2164, 0.6189], ["O", 0.5218, 0.3759, 0.6087], ["O", 0.3737, 0.6423, 0.3278], ["O", 0.3579, 0.9896, 0.7521], ["Y", 0.9379, 0.3165, 0.333], ["O", 0.2801, 0.5272, 0.7112], ["Al", 0.3805, 0.7665, 0.478], ["Al", 0.0042, 0.6208, 0.5069], ["O", 0.0425, 0.9058, 0.627], ["Al", 0.5385, 0.088, 0.7399], ["O", 0.3851, 0.7375, 0.4139], ["O", 0.2026, 0.1963, 0.8113], ["O", 0.9327, 0.8731, 0.3452], ["O", 0.2117, 0.5821, 0.6056], ["Al", 0.2421, 0.0636, 0.7776], ["O", 0.178, 0.9069, 0.8211], ["Al", 0.0602, 0.1652, 0.4238], ["O", 0.6466, 0.7738, 0.3695], ["Al", 0.7488, 0.3126, 0.6641], ["O", 0.839, 0.8527, 0.2418], ["O", 0.5183, 0.1253, 0.5767], ["O", 0.4479, 0.8549, 0.5935], ["O", 0.0707, 0.3089, 0.5722], ["O", 0.7071, 0.0657, 0.4067], ["O", 0.4878, 0.7112, 0.5112], ["O", 0.9588, 0.6461, 0.4452], ["O", 0.9256, 0.8923, 0.5443], ["O", 0.5968, 0.4238, 0.7956], ["O", 0.76, 0.6691, 0.612], ["O", 0.357, 0.2496, 0.7331], ["Al", 0.4644, 0.2884, 0.6716], ["O", 0.903, 0.5214, 0.3359], ["Al", 0.6618, 0.0568, 0.4684], ["Al", 0.9867, 0.4124, 0.8317], ["O", 0.8343, 0.8882, 0.6846], ["O", 0.9081, 0.2264, 0.8139], ["Al", 0.7266, 0.3757, 0.7826], ["O", 0.9183, 0.3785, 0.4126], ["O", 0.2291, 0.6881, 0.5165], ["O", 0.9286, 0.989, 0.4336], ["O", 0.7153, 0.9574, 0.5075], ["O", 0.6117, 0.7255, 0.7434], ["Y", 0.6343, 0.3415, 0.5435], ["O", 0.0048, 0.4617, 0.5141], ["Al", 0.662, 0.041, 0.342], ["Al", 0.8388, 0.9065, 0.4909], ["O", 0.2768, 0.353, 0.6487], ["O", 0.4015, 0.4746, 0.7806], ["Al", 0.055, 0.6298, 0.3024], ["Al", 0.9214, 0.6019, 0.734], ["Al", 0.3549, 0.7852, 0.3502], ["Y", 0.5976, 0.8449, 0.6748], ["O", 0.9559, 0.6605, 0.6672], ["Al", 0.3805, 0.0242, 0.6187], ["Al", 0.2762, 0.5312, 0.2757], ["O", 0.903, 0.4936, 0.8006], ["O", 0.4359, 0.5127, 0.4235], ["Al", 0.102, 0.8365, 0.6809], ["Al", 0.2478, 0.761, 0.5859], ["O", 0.0925, 0.2366, 0.7303], ["Al", 0.3086, 0.532, 0.6447], ["O", 0.7385, 0.222, 0.4984], ["Al", 0.4038, 0.3184, 0.8014], ["H", 0.7411, 0.7994, 0.2336], ["H", 0.9659, 0.7553, 0.248], ["H", 0.6457, 0.2499, 0.3139], ["H", 0.2857, 0.6152, 0.1926], ["H", 0.0829, 0.8611, 0.8331], ["H", 0.9812, 0.5119, 0.9101], ["H", 0.672, 0.9675, 0.8739], ["H", 0.4811, 0.1589, 0.8271]]}, "definitions": "The barrier for holes is the channel's valence edge less the insulator's, and that for electrons is the insulator's conduction edge less the channel's. By our own rule, the glass's valence edge passes over one filled level for every 20 anions, which in oxides usually puts it 0.2 to 0.7 eV under the highest, and with nitrogen can put it further. Its conduction edge passes over up to as many empty levels that are spread over fewer than ten atoms.", "run_times": ["r²SCAN and HSE06 on the channel in our DFT code, 2 runs (3 to 12 atoms): 8 to 30 s each on 16 vCPUs (AMD EPYC, Intel Xeon).", "melt, quench and vibrations of the glass with PET-MAD, 6 runs (120 atoms): 1,290 to 1,602 s each on 4 vCPUs (Intel Xeon).", "r²SCAN relaxation of the glass in our DFT code, 6 runs (120 atoms): 128 to 296 s each on 16 vCPUs (AMD EPYC, Intel Xeon).", "levels of the glass in our DFT code, once with HSE06 and twice with dielectric-dependent PBE0, 6 runs (120 atoms): 147 to 430 s each on 16 vCPUs (AMD EPYC, Intel Xeon).", "melt and quench of the film with PET-MAD, 16 runs (142 atoms): 984 to 2,576 s each on 4 vCPUs (AMD EPYC, Intel Xeon).", "relaxation of the sheet on the film with PET-MAD and D3, 16 runs (178 atoms): 460 to 798 s each on 4 vCPUs (AMD EPYC, Intel Xeon).", "r²SCAN+rVV10 relaxation of the stack in our DFT code, 16 runs (178 atoms): 43 to 178 s each on 16 vCPUs (AMD EPYC, Intel Xeon)."]}